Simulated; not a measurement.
{"subject": "A step of wet etching: the Ge–O bond of Ge(OH)₃–OH, attacked in water by HF with H₃O⁺, with 3 further water molecules", "context": "The molecule can be a dissolved product of etching. The etchant is met in acidified HF. Clusters and etchants are crossed systematically, so this needn't be a workable etch, and one step's rate isn't a film's etch rate.", "cluster_smiles": "[OH][Ge:1]([OH])([OH])[OH:2]", "etchant_smiles": "[FH:3].[OH3+]", "numbered_atoms": "1 is the centre, 2 leaves it, and 3 or an atom like it attacks. Protons on N, O, S and halogens are free to move, so the names are of the starting forms.", "total_charge": 1, "method": {"search": "A learned potential (OrbMol-v2), with a correction for the solvent that we fitted to DFT, searched at random for the complexes, intermediates and saddles, with protons passing directly or by way of the other molecules. It kept only paths on which the named etchant breaks the named bond, though a water may bind the centre too, and which leave the cluster's other bonds whole. So an attack by another of the molecules, on another bond or on a capping group may be faster. Most of that search ran on a quicker network that we taught to copy the potential, which then refined the lowest. All structures are closed shells, so no path by way of radicals, or of the solid's own electrons and holes, was searched.", "structures_and_vibrations": "B3LYP-D4 in PySCF, in a C-PCM continuum of water with SMD's radii (but at least 2 Å for metals), then converged the lowest candidates, followed each saddle downhill to both its ends by relaxations in short steps, and gave the vibrations, by differences of its forces. Its basis is def2-SVP on H to F, and def2-TZVP on heavier atoms without the main groups' f functions, with diffuse functions on N, chalcogens and halogens. Every structure, vibration and energy here is from DFT or beyond. ", "energies": "Final energies are single points by PySCF, in the def2-TZVPD basis with density fitting, in SMD's continuum of water at 25 °C, with SMD18's radii for Br and I and at least 2 Å for each metal. Elements past Kr have def2's scalar-relativistic core potentials, and there is no other relativity, no spin–orbit coupling and no counterpoise correction. The second continuum is C-PCM, with 1.2 times the van der Waals radii (1.32 Å for H, and at least 2.4 Å for metals) and no surface tensions. The values in a vacuum are on the same structures. There most ions with two or more negative charges don't bind their last electrons, which only the basis holds in. CCSD(T) is a composite estimate of its basis limit in a vacuum, with ωB97M-V's solvation energy added: Hartree–Fock in quadruple zeta, MP2's correlation extrapolated from triple and quadruple zeta (both by PySCF), and Psi4's DLPNO-CCSD(T) less its local MP2 in triple zeta, with its normal cut-offs, but for a tight one on pairs and looser ones on triples. The bases are jun-cc-pV(n+d)Z for H, B to F and Al to Cl, cc-pwCVnZ for the d block, and aug-cc-pwCVnZ less its highest diffuse shell for the heavier p block, with core potentials from Cu on. The d block's outer cores and the heavier p block's d shells are correlated, and other cores are frozen. On 14 small reactions of ours, the local approximation was 0.014 eV (0.6% of their mean size) from canonical CCSD(T) on average, and at most 0.04 eV (3%), and bound every complex a little too weakly. ωB97M-V was repeated in def2-QZVPPD, as a check of the basis. Psi4 repeated ωB97M-V as a second code, with PCMSolver's IEF-PCM on the same spheres, in the median of five tilings. It began from PySCF's orbitals in a small basis, and took from PySCF SMD's surface tensions and any core potentials' integrals.", "charges_and_bond_orders": "Charges, Wiberg's bond orders (both in intrinsic atomic orbitals) and frontier levels are ωB97M-V's in SMD. Atoms are numbered by their lines in that point's own structure, and angles are in degrees.", "free_energies": "A free energy adds to each method's energy the zero-point and thermal terms of a rigid rotor and harmonic oscillator, with Grimme's free-rotor entropy for soft modes, at 1 mol/L. Each state is the lowest arrangement that was found for it, with no symmetry number or entropy of conformers, so values are for one bond. Changes of conformer and of hydrogen bonds, the moves of protons away from an intermediate's centre or within the reactants' and products' complexes, and a metal's uptake of water are all taken to be fast.", "barriers_and_rates": "The barrier is the largest rise in free energy along the path, from the separate reactants, their complex, or any intermediate that is reached before that rise's top. B3LYP-D4, with estimated thermal terms, judges which minima off the path are so reached. But where such a minimum seemed deep enough to raise the barrier, and its way in lay within about 30 kJ/mol of that top, ωB97M-V at 25 °C settles it for all methods. Every method's barrier is along the path that is lowest by ωB97M-V, which needn't be its own lowest. Rates are Eyring's, with no tunnelling or recrossing. The continuum is that of pure water at 25 °C at every temperature, which is a rough stand-in for a hot or concentrated bath, and its own entropy is counted in the energy. Bringing molecules together costs a gas's entropy here, so a barrier from the separate reactants probably grows too fast with temperature, by roughly 15 kJ/mol in 100 K, and these rates give no reliable activation energy."}, "known_errors": "These calculations missed their check against measurements, in every method. On 31 measured rates of molecules in water, ωB97M-V's barriers are 13 kJ/mol (17%) off on average, which is over a hundredfold in rate. It orders 49 of 53 clearly different pairs of molecules' rates rightly, but its differences are about as far off as the measured ones are large. Against 19 etch rates of Si, Ge and their compounds, each taken as one site's barrier, it's 27 kJ/mol (30%) off, and orders only 16 of 21 clear pairs rightly, so it doesn't predict selectivities. Its 22 activation energies are 30 kJ/mol (51%) too low on average. No molecule tested an oxidation, fluoride's attack on Si, or any bond of Si or Ge but Si–O, and nothing tested HfO₂, ZrO₂, a low-k film or any III–V compound but AlN. In our own tests, three new searches in place of the one, with an earlier and less thorough way of following them up, moved 102 barriers by 4 kJ/mol (6%) on average, 13 of them by over 10, and by at most 26. Converging and vibrating the structures again in a triple-zeta basis on every atom moved 21 smaller cases' barriers by 1.2 kJ/mol (1.4%) on average, and by at most 4. The forces leave out the grid's response. Adding it, on a finer grid, moved 34 structures' free energies by 0.3 kJ/mol on average (0.4% of a typical barrier), and by at most 3.", "separate_reactants": {"about": "The zero of every level is the cluster alone at 1 mol/L, and the etchant together with its waters at 1 mol/L, each in the continuum. That leaves out the coming together of HF and H₃O⁺ from a dilute bath, whose free energy is +21 kJ/mol by ωB97M-V at 1 mol/L, from three waters round each.", "cluster": {"centre": "Ge2", "centre's_charge": 1.8, "centre's_neighbours": [{"atoms": "Ge2–O5", "group": "OH, which leaves", "length_ang": 1.774, "bond_order": 0.78, "charge": -0.87, "hydrogen_bonds_accepted": 0}, {"atoms": "Ge2–O1", "group": "OH", "length_ang": 1.774, "bond_order": 0.78, "charge": -0.87, "hydrogen_bonds_accepted": 0, "angle_from_the_leaving_atom": 101}, {"atoms": "Ge2–O3", "group": "OH", "length_ang": 1.774, "bond_order": 0.78, "charge": -0.87, "hydrogen_bonds_accepted": 0, "angle_from_the_leaving_atom": 114}, {"atoms": "Ge2–O4", "group": "OH", "length_ang": 1.774, "bond_order": 0.78, "charge": -0.87, "hydrogen_bonds_accepted": 0, "angle_from_the_leaving_atom": 114}], "highest_filled_eV": -11.52, "lowest_empty_eV": 0.446}, "etchant_with_its_waters": {"molecules": "HF + H₃O⁺ + 3 H₂O", "highest_filled_eV": -12.274, "imaginary_modes_counted_as_real_per_cm": ["30i"]}}, "mechanism": "associative: the centre takes a new group, and the bond breaks afterwards", "lowest_path_found": [{"point": "the reactants' complex", "molecules": "GeH₄O₄ + F⁻ + 2 H₃O⁺ + 2 H₂O", "free_energy_at_25_C_kJ_per_mol": {"PBE0-D3(BJ)": 15.3, "r²SCAN-D4": 16.8, "LC-ωPBE-D3(BJ)": 23.2, "ωB97M-V in C-PCM": 26.0}, "energy_without_thermal_terms_by_ωB97M-V_kJ_per_mol": -45.2, "centre": "Ge2", "centre's_charge": 1.83, "centre's_neighbours": [{"atoms": "Ge2–O5", "group": "OH, which leaves", "length_ang": 1.781, "bond_order": 0.74, "charge": -0.82, "hydrogen_bonds_accepted": 1}, {"atoms": "Ge2–O1", "group": "OH", "length_ang": 1.775, "bond_order": 0.76, "charge": -0.83, "hydrogen_bonds_accepted": 1, "angle_from_the_leaving_atom": 113}, {"atoms": "Ge2–O3", "group": "OH", "length_ang": 1.776, "bond_order": 0.75, "charge": -0.82, "hydrogen_bonds_accepted": 1, "angle_from_the_leaving_atom": 108}, {"atoms": "Ge2–O4", "group": "OH", "length_ang": 1.766, "bond_order": 0.81, "charge": -0.85, "hydrogen_bonds_accepted": 0, "angle_from_the_leaving_atom": 106}]}, {"point": "saddle 1", "what": "Between the two ends of its descents, Ge2–F6 forms, H15 moves from F6 to O9 and H18 moves from O7 to O5.", "unstable_mode_per_cm": "172i", "that_mode_mostly_changes": ["F6–H15", "Ge2–F6", "O9–H15"], "free_energy_at_25_C_kJ_per_mol": {"ωB97M-V": 33.6, "PBE0-D3(BJ)": 35.8, "r²SCAN-D4": 26.5, "LC-ωPBE-D3(BJ)": 39.1, "ωB97M-V in C-PCM": 34.6}, "energy_without_thermal_terms_by_ωB97M-V_kJ_per_mol": -30.8, "centre": "Ge2", "centre's_charge": 1.77, "centre's_neighbours": [{"atoms": "Ge2–O5", "group": "OH, which leaves", "length_ang": 1.813, "bond_order": 0.67, "charge": -0.81, "hydrogen_bonds_accepted": 1}, {"atoms": "Ge2–O1", "group": "OH", "length_ang": 1.792, "bond_order": 0.72, "charge": -0.84, "hydrogen_bonds_accepted": 1, "angle_from_the_leaving_atom": 100}, {"atoms": "Ge2–O3", "group": "OH", "length_ang": 1.773, "bond_order": 0.79, "charge": -0.86, "hydrogen_bonds_accepted": 0, "angle_from_the_leaving_atom": 102}, {"atoms": "Ge2–O4", "group": "OH", "length_ang": 1.773, "bond_order": 0.78, "charge": -0.86, "hydrogen_bonds_accepted": 0, "angle_from_the_leaving_atom": 95}, {"atoms": "Ge2–F6", "group": "F", "length_ang": 2.383, "bond_order": 0.16, "charge": -0.59, "hydrogen_bonds_accepted": 1, "angle_from_the_leaving_atom": 176}], "other_changing_bonds": [{"atoms": "O5–H18", "length_ang": 1.501, "bond_order": 0.2}, {"atoms": "F6–H15", "length_ang": 1.155, "bond_order": 0.39}, {"atoms": "O7–H18", "length_ang": 1.037, "bond_order": 0.63}, {"atoms": "O9–H15", "length_ang": 1.197, "bond_order": 0.43}], "other_imaginary_modes_counted_as_real_per_cm": ["15i"]}, {"point": "intermediate 1", "what": "an adduct", "molecules": "GeH₅O₄F + H₃O⁺ + 3 H₂O", "free_energy_at_25_C_kJ_per_mol": {"ωB97M-V": -2.8, "PBE0-D3(BJ)": 4.6, "r²SCAN-D4": -2.4, "LC-ωPBE-D3(BJ)": 5.3, "ωB97M-V in C-PCM": -5.0}, "energy_without_thermal_terms_by_ωB97M-V_kJ_per_mol": -78.1, "note": "It's the same molecule as intermediate 2, but for its conformer and any protons away from the centre, with a like group named as the one that leaves. So no saddle need be crossed between them.", "centre": "Ge2", "centre's_charge": 1.79, "centre's_neighbours": [{"atoms": "Ge2–O5", "group": "OH₂, which leaves", "length_ang": 1.989, "bond_order": 0.41, "charge": -0.69, "hydrogen_bonds_accepted": 0}, {"atoms": "Ge2–O1", "group": "OH", "length_ang": 1.786, "bond_order": 0.75, "charge": -0.88, "hydrogen_bonds_accepted": 0, "angle_from_the_leaving_atom": 86}, {"atoms": "Ge2–O3", "group": "OH", "length_ang": 1.811, "bond_order": 0.67, "charge": -0.82, "hydrogen_bonds_accepted": 1, "angle_from_the_leaving_atom": 89}, {"atoms": "Ge2–O4", "group": "OH", "length_ang": 1.786, "bond_order": 0.76, "charge": -0.88, "hydrogen_bonds_accepted": 0, "angle_from_the_leaving_atom": 86}, {"atoms": "Ge2–F6", "group": "F", "length_ang": 1.842, "bond_order": 0.51, "charge": -0.63, "hydrogen_bonds_accepted": 0, "angle_from_the_leaving_atom": 180}]}, {"point": "saddle 2", "what": "Between the two ends of its descents, Ge2–O5 breaks.", "unstable_mode_per_cm": "74i", "that_mode_mostly_changes": ["Ge2–O5"], "free_energy_at_25_C_kJ_per_mol": {"ωB97M-V": 15.6, "PBE0-D3(BJ)": 22.5, "r²SCAN-D4": 19.9, "LC-ωPBE-D3(BJ)": 24.6, "ωB97M-V in C-PCM": 10.0}, "energy_without_thermal_terms_by_ωB97M-V_kJ_per_mol": -52.6, "centre": "Ge2", "centre's_charge": 1.83, "centre's_neighbours": [{"atoms": "Ge2–O5", "group": "OH₂, which leaves", "length_ang": 2.756, "bond_order": 0.09, "charge": -0.77, "hydrogen_bonds_accepted": 0}, {"atoms": "Ge2–O1", "group": "OH", "length_ang": 1.778, "bond_order": 0.74, "charge": -0.83, "hydrogen_bonds_accepted": 1, "angle_from_the_leaving_atom": 81}, {"atoms": "Ge2–O3", "group": "OH", "length_ang": 1.762, "bond_order": 0.81, "charge": -0.86, "hydrogen_bonds_accepted": 0, "angle_from_the_leaving_atom": 71}, {"atoms": "Ge2–O4", "group": "OH", "length_ang": 1.751, "bond_order": 0.82, "charge": -0.87, "hydrogen_bonds_accepted": 0, "angle_from_the_leaving_atom": 82}, {"atoms": "Ge2–F6", "group": "F", "length_ang": 1.776, "bond_order": 0.6, "charge": -0.59, "hydrogen_bonds_accepted": 0, "angle_from_the_leaving_atom": 169}]}, {"point": "the products' complex", "molecules": "GeH₃O₃F + H₃O⁺ + 4 H₂O", "free_energy_at_25_C_kJ_per_mol": {"ωB97M-V": 6.0, "PBE0-D3(BJ)": 5.3, "r²SCAN-D4": 5.8, "LC-ωPBE-D3(BJ)": 11.8, "ωB97M-V in C-PCM": 6.4}, "energy_without_thermal_terms_by_ωB97M-V_kJ_per_mol": -67.4, "centre": "Ge2", "centre's_charge": 1.86, "centre's_neighbours": [{"atoms": "Ge2–O5", "group": "OH₃, which leaves", "length_ang": 3.983, "bond_order": 0, "charge": -0.61, "hydrogen_bonds_accepted": 0}, {"atoms": "Ge2–O1", "group": "OH", "length_ang": 1.749, "bond_order": 0.84, "charge": -0.87, "hydrogen_bonds_accepted": 0}, {"atoms": "Ge2–O3", "group": "OH", "length_ang": 1.771, "bond_order": 0.77, "charge": -0.83, "hydrogen_bonds_accepted": 1}, {"atoms": "Ge2–O4", "group": "OH", "length_ang": 1.762, "bond_order": 0.79, "charge": -0.84, "hydrogen_bonds_accepted": 1}, {"atoms": "Ge2–F6", "group": "F", "length_ang": 1.761, "bond_order": 0.63, "charge": -0.57, "hydrogen_bonds_accepted": 0}]}], "barrier": {"at_25_C_kJ_per_mol": {"ωB97M-V": 33.6, "PBE0-D3(BJ)": 35.8, "r²SCAN-D4": 26.5, "LC-ωPBE-D3(BJ)": 39.1, "ωB97M-V in C-PCM": 34.6}, "range_over_the_methods_kJ_per_mol": 12.6, "that_range_as_percent_of_ωB97M-V's_barrier": 37, "by_ωB97M-V_it_runs": "from the separate reactants to saddle 1", "its_parts_by_ωB97M-V_kJ_per_mol": {"energy_in_a_vacuum": -89.7, "the_continuum": 58.9, "zero_point_energy": 9.0, "thermal_enthalpy": -2.5, "minus_T_times_entropy": 57.9}, "the_same_rise_by_the_structures'_B3LYP-D4_kJ_per_mol": 33.4, "the_same_rise_in_repeats_kJ_per_mol": {"ωB97M-V/def2-QZVPPD": 35.9, "ωB97M-V by Psi4": 33.4}}, "rates": [{"celsius": 25, "barrier_by_ωB97M-V_kJ_per_mol": 33.6, "log10_of_the_rate_per_second_with_1_mol_per_L_of_etchant_with_its_parts_together": {"ωB97M-V": 6.9, "PBE0-D3(BJ)": 6.5, "r²SCAN-D4": 8.1, "LC-ωPBE-D3(BJ)": 6.0, "ωB97M-V in C-PCM": 6.7}}, {"celsius": 80, "barrier_by_ωB97M-V_kJ_per_mol": 44.7, "log10_of_the_rate_per_second_with_1_mol_per_L_of_etchant_with_its_parts_together": {"ωB97M-V": 6.3, "PBE0-D3(BJ)": 5.9, "r²SCAN-D4": 7.3, "LC-ωPBE-D3(BJ)": 5.5, "ωB97M-V in C-PCM": 6.1}}], "another_path": {"mechanism": "associative: the centre takes a new group, and the bond breaks afterwards", "points": ["the reactants' complex", {"point": "saddle 3", "what": "Between the two ends of its descents, Ge2–F6 forms, H15 moves from F6 to O7 and H21 moves from O9 to O1.", "unstable_mode_per_cm": "173i", "that_mode_mostly_changes": ["F6–H15", "Ge2–F6", "O7–H15"], "free_energy_at_25_C_kJ_per_mol": {"ωB97M-V": 35.8, "PBE0-D3(BJ)": 37.6, "r²SCAN-D4": 28.5, "LC-ωPBE-D3(BJ)": 41.1, "ωB97M-V in C-PCM": 37.1}, "energy_without_thermal_terms_by_ωB97M-V_kJ_per_mol": -29.6, "centre": "Ge2", "centre's_charge": 1.77, "centre's_neighbours": [{"atoms": "Ge2–O5", "group": "OH, which leaves", "length_ang": 1.773, "bond_order": 0.79, "charge": -0.86, "hydrogen_bonds_accepted": 0}, {"atoms": "Ge2–O1", "group": "OH", "length_ang": 1.813, "bond_order": 0.67, "charge": -0.82, "hydrogen_bonds_accepted": 1, "angle_from_the_leaving_atom": 102}, {"atoms": "Ge2–O3", "group": "OH", "length_ang": 1.772, "bond_order": 0.78, "charge": -0.86, "hydrogen_bonds_accepted": 0, "angle_from_the_leaving_atom": 120}, {"atoms": "Ge2–O4", "group": "OH", "length_ang": 1.793, "bond_order": 0.72, "charge": -0.84, "hydrogen_bonds_accepted": 1, "angle_from_the_leaving_atom": 116}, {"atoms": "Ge2–F6", "group": "F", "length_ang": 2.384, "bond_order": 0.16, "charge": -0.59, "hydrogen_bonds_accepted": 1, "angle_from_the_leaving_atom": 81}], "other_changing_bonds": [{"atoms": "O1–H21", "length_ang": 1.511, "bond_order": 0.19}, {"atoms": "F6–H15", "length_ang": 1.157, "bond_order": 0.39}, {"atoms": "O7–H15", "length_ang": 1.194, "bond_order": 0.43}, {"atoms": "O9–H21", "length_ang": 1.036, "bond_order": 0.63}]}, {"point": "intermediate 2", "what": "an adduct", "molecules": "GeH₅O₄F + H₃O⁺ + 3 H₂O", "free_energy_at_25_C_kJ_per_mol": {"ωB97M-V": 0.0, "PBE0-D3(BJ)": 7.1, "r²SCAN-D4": -0.7, "LC-ωPBE-D3(BJ)": 8.1, "ωB97M-V in C-PCM": 9.7}, "energy_without_thermal_terms_by_ωB97M-V_kJ_per_mol": -79.4, "note": "It's the same molecule as intermediate 1, but for its conformer and any protons away from the centre, with a like group named as the one that leaves. So no saddle need be crossed between them.", "centre": "Ge2", "centre's_charge": 1.8, "centre's_neighbours": [{"atoms": "Ge2–O5", "group": "OH, which leaves", "length_ang": 1.781, "bond_order": 0.77, "charge": -0.87, "hydrogen_bonds_accepted": 0}, {"atoms": "Ge2–O1", "group": "OH", "length_ang": 1.795, "bond_order": 0.73, "charge": -0.84, "hydrogen_bonds_accepted": 1, "angle_from_the_leaving_atom": 122}, {"atoms": "Ge2–O3", "group": "OH₂", "length_ang": 2.017, "bond_order": 0.39, "charge": -0.68, "hydrogen_bonds_accepted": 0, "angle_from_the_leaving_atom": 85}, {"atoms": "Ge2–O4", "group": "OH", "length_ang": 1.807, "bond_order": 0.69, "charge": -0.82, "hydrogen_bonds_accepted": 1, "angle_from_the_leaving_atom": 119}, {"atoms": "Ge2–F6", "group": "F", "length_ang": 1.829, "bond_order": 0.53, "charge": -0.62, "hydrogen_bonds_accepted": 0, "angle_from_the_leaving_atom": 95}]}, "intermediate 1", "saddle 2", "the products' complex"], "barrier_at_25_C_kJ_per_mol": {"ωB97M-V": 35.8, "PBE0-D3(BJ)": 37.6, "r²SCAN-D4": 28.5, "LC-ωPBE-D3(BJ)": 41.1, "ωB97M-V in C-PCM": 37.1}}, "other_minima": [{"point": "intermediate 3", "what": "an adduct", "molecules": "GeH₆O₄F⁺ + 4 H₂O", "free_energy_at_25_C_kJ_per_mol": {"ωB97M-V": 13.0, "PBE0-D3(BJ)": 18.9, "r²SCAN-D4": 9.7, "LC-ωPBE-D3(BJ)": 22.4, "ωB97M-V in C-PCM": 14.6}, "energy_without_thermal_terms_by_ωB97M-V_kJ_per_mol": -65.9, "centre": "Ge2", "centre's_charge": 1.81, "centre's_neighbours": [{"atoms": "Ge2–O5", "group": "OH₂, which leaves", "length_ang": 1.997, "bond_order": 0.41, "charge": -0.68, "hydrogen_bonds_accepted": 0}, {"atoms": "Ge2–O1", "group": "OH", "length_ang": 1.774, "bond_order": 0.8, "charge": -0.85, "hydrogen_bonds_accepted": 0, "angle_from_the_leaving_atom": 85}, {"atoms": "Ge2–O3", "group": "OH", "length_ang": 1.787, "bond_order": 0.75, "charge": -0.83, "hydrogen_bonds_accepted": 1, "angle_from_the_leaving_atom": 85}, {"atoms": "Ge2–O4", "group": "OH₂", "length_ang": 1.853, "bond_order": 0.58, "charge": -0.71, "hydrogen_bonds_accepted": 0, "angle_from_the_leaving_atom": 90}, {"atoms": "Ge2–F6", "group": "F", "length_ang": 1.819, "bond_order": 0.54, "charge": -0.62, "hydrogen_bonds_accepted": 0, "angle_from_the_leaving_atom": 179}]}, {"point": "intermediate 4", "what": "an adduct", "molecules": "GeH₄O₄F⁻ + 2 H₃O⁺ + 2 H₂O", "free_energy_at_25_C_kJ_per_mol": {"ωB97M-V": 19.0, "PBE0-D3(BJ)": 20.4, "r²SCAN-D4": 10.9, "LC-ωPBE-D3(BJ)": 23.1, "ωB97M-V in C-PCM": 17.7}, "energy_without_thermal_terms_by_ωB97M-V_kJ_per_mol": -51.7, "centre": "Ge2", "centre's_charge": 1.78, "centre's_neighbours": [{"atoms": "Ge2–O5", "group": "OH, which leaves", "length_ang": 1.876, "bond_order": 0.56, "charge": -0.82, "hydrogen_bonds_accepted": 1}, {"atoms": "Ge2–O1", "group": "OH", "length_ang": 1.834, "bond_order": 0.62, "charge": -0.79, "hydrogen_bonds_accepted": 1, "angle_from_the_leaving_atom": 91}, {"atoms": "Ge2–O3", "group": "OH", "length_ang": 1.797, "bond_order": 0.74, "charge": -0.88, "hydrogen_bonds_accepted": 0, "angle_from_the_leaving_atom": 91}, {"atoms": "Ge2–O4", "group": "OH", "length_ang": 1.807, "bond_order": 0.7, "charge": -0.84, "hydrogen_bonds_accepted": 1, "angle_from_the_leaving_atom": 89}, {"atoms": "Ge2–F6", "group": "F", "length_ang": 1.87, "bond_order": 0.48, "charge": -0.65, "hydrogen_bonds_accepted": 0, "angle_from_the_leaving_atom": 178}]}], "ways_into_side_wells": [{"from": "intermediate 1", "to": "intermediate 3", "point": "saddle 4", "what": "Between the two ends of its descents, H13 moves from O9 to O4.", "unstable_mode_per_cm": "571i", "that_mode_mostly_changes": ["O9–H13", "O4–H13"], "free_energy_at_25_C_kJ_per_mol": {"ωB97M-V": 10.9, "PBE0-D3(BJ)": 15.4, "r²SCAN-D4": 5.2, "LC-ωPBE-D3(BJ)": 19.2, "ωB97M-V in C-PCM": 13.1}, "energy_without_thermal_terms_by_ωB97M-V_kJ_per_mol": -62.7, "note": "By ωB97M-V, with the thermal terms, it lies under a neighbouring minimum, and so is no barrier from that side.", "centre": "Ge2", "centre's_charge": 1.8, "centre's_neighbours": [{"atoms": "Ge2–O5", "group": "OH₂, which leaves", "length_ang": 2.016, "bond_order": 0.4, "charge": -0.68, "hydrogen_bonds_accepted": 0}, {"atoms": "Ge2–O1", "group": "OH", "length_ang": 1.777, "bond_order": 0.79, "charge": -0.86, "hydrogen_bonds_accepted": 0, "angle_from_the_leaving_atom": 85}, {"atoms": "Ge2–O3", "group": "OH", "length_ang": 1.793, "bond_order": 0.73, "charge": -0.84, "hydrogen_bonds_accepted": 1, "angle_from_the_leaving_atom": 85}, {"atoms": "Ge2–O4", "group": "OH₂", "length_ang": 1.827, "bond_order": 0.63, "charge": -0.75, "hydrogen_bonds_accepted": 0, "angle_from_the_leaving_atom": 91}, {"atoms": "Ge2–F6", "group": "F", "length_ang": 1.823, "bond_order": 0.54, "charge": -0.62, "hydrogen_bonds_accepted": 0, "angle_from_the_leaving_atom": 178}], "other_changing_bonds": [{"atoms": "O4–H13", "length_ang": 1.203, "bond_order": 0.42}, {"atoms": "O9–H13", "length_ang": 1.215, "bond_order": 0.41}]}, {"from": "intermediate 1", "to": "intermediate 4", "point": "saddle 5", "what": "Between the two ends of its descents, H17 moves from O5 to O7.", "unstable_mode_per_cm": "473i", "that_mode_mostly_changes": ["O5–H17", "O7–H17"], "free_energy_at_25_C_kJ_per_mol": {"ωB97M-V": 14.2, "PBE0-D3(BJ)": 16.1, "r²SCAN-D4": 5.8, "LC-ωPBE-D3(BJ)": 18.4, "ωB97M-V in C-PCM": 12.0}, "energy_without_thermal_terms_by_ωB97M-V_kJ_per_mol": -53.3, "note": "By ωB97M-V, with the thermal terms, it lies under a neighbouring minimum, and so is no barrier from that side.", "centre": "Ge2", "centre's_charge": 1.79, "centre's_neighbours": [{"atoms": "Ge2–O5", "group": "OH, which leaves", "length_ang": 1.908, "bond_order": 0.51, "charge": -0.77, "hydrogen_bonds_accepted": 1}, {"atoms": "Ge2–O1", "group": "OH", "length_ang": 1.822, "bond_order": 0.65, "charge": -0.79, "hydrogen_bonds_accepted": 1, "angle_from_the_leaving_atom": 86}, {"atoms": "Ge2–O3", "group": "OH", "length_ang": 1.792, "bond_order": 0.75, "charge": -0.88, "hydrogen_bonds_accepted": 0, "angle_from_the_leaving_atom": 89}, {"atoms": "Ge2–O4", "group": "OH", "length_ang": 1.805, "bond_order": 0.71, "charge": -0.84, "hydrogen_bonds_accepted": 1, "angle_from_the_leaving_atom": 92}, {"atoms": "Ge2–F6", "group": "F", "length_ang": 1.858, "bond_order": 0.5, "charge": -0.64, "hydrogen_bonds_accepted": 0, "angle_from_the_leaving_atom": 175}], "other_changing_bonds": [{"atoms": "O5–H17", "length_ang": 1.238, "bond_order": 0.39}, {"atoms": "O7–H17", "length_ang": 1.178, "bond_order": 0.45}]}], "net_reaction": {"about": "That bond's reaction with the neutral reagent, between separate molecules in the continuum with no explicit water, each at 1 mol/L but for water, which is pure. Against eight measured equilibria, ωB97M-V's net reactions are 28 kJ/mol (109%) too favourable for the four in which HF replaces a borate's OH, and 6 (47%) off on average for the rest. Against the NBS tables (Wagman et al., J. Phys. Chem. Ref. Data 11, Suppl. 2, 1982), ωB97M-V in SMD hydrates a lone HF 14 kJ/mol (43%) too weakly, and a water 4 kJ/mol (16%) too strongly, which by itself makes the side with HF too high.", "smiles": "F + [OH][Ge]([OH])([OH])[OH] >> O + [OH][Ge]([OH])([OH])[F]", "free_energy_at_25_C_kJ_per_mol": {"ωB97M-V": -21.9, "PBE0-D3(BJ)": -20.6, "r²SCAN-D4": -23.5, "LC-ωPBE-D3(BJ)": -21.7, "CCSD(T)": -18.6, "ωB97M-V in C-PCM": -19.1}, "energy_without_thermal_terms_by_ωB97M-V_kJ_per_mol": -28.1}, "other_saddles_or_held_points": {"about": "These are the structures' own B3LYP-D4 energies, with no thermal terms, above the reactants' complex. None is on the paths above.", "list": [{"between": ["the reactants' complex", "intermediate 4"], "is_a_saddle": true, "energy_kJ_per_mol": 21.2, "changing_bonds_ang": ["Ge–F 2.34", "F–H 1.20", "O–H 1.16"]}, {"between": ["the products' complex", "intermediate 3"], "is_a_saddle": true, "energy_kJ_per_mol": 30.7, "changing_bonds_ang": ["O–H 1.27", "Ge–O 2.43", "O–H 1.73", "O–H 1.15"]}]}, "starts_in_the_search": 9214, "series": ["Ge(OH)₃ bound to a bridge or a halogen, in which what changes is the group that leaves", "Ge(OH)₃–OH with each etchant"], "structures_ang": {"the separate cluster": ["O -1.188 -0.665 1.137", "Ge -0.001 0.001 0.000", "O -0.141 1.752 -0.248", "O -0.185 -0.582 -1.666", "O 1.512 -0.502 0.778", "H -2.104 -0.480 0.869", "H -0.057 2.251 0.581", "H -0.133 -1.550 -1.727", "H 2.297 -0.224 0.277"], "the reactants' complex": ["O 0.333 -1.344 -1.634", "Ge 0.120 0.356 -2.100", "O 1.565 1.089 -1.374", "O -0.054 0.619 -3.837", "O -1.307 1.112 -1.350", "F 0.233 1.932 2.322", "O 0.895 -1.793 1.011", "O -1.689 -1.467 1.865", "O -1.754 1.020 1.258", "O 1.893 0.609 1.224", "H -0.371 -1.923 -1.973", "H 1.704 2.015 -1.637", "H 0.631 0.169 -4.360", "H -2.122 1.014 -1.873", "H 1.160 1.218 1.744", "H 1.448 -2.571 1.182", "H -1.598 1.058 0.267", "H 0.736 -1.766 0.036", "H -0.752 -1.705 1.662", "H -1.802 -1.626 2.816", "H -1.768 0.024 1.522", "H -0.916 1.448 1.727", "H 1.569 -0.350 1.246", "H 1.843 0.861 0.257"], "saddle 1": ["O -0.705 -1.616 0.037", "Ge -0.183 -0.707 1.490", "O 0.017 -1.667 2.967", "O 0.809 0.743 1.252", "O -1.704 0.213 1.848", "F 1.879 -1.774 0.953", "O -2.157 2.293 0.467", "O 0.258 -0.176 -2.087", "O 2.588 -1.026 -1.159", "O -0.610 2.334 -1.483", "H -0.169 -2.418 -0.087", "H 0.813 -2.223 2.916", "H 1.743 0.524 1.106", "H -2.491 -0.350 1.925", "H 2.250 -1.443 -0.089", "H -1.493 2.300 -0.370", "H -1.960 3.072 1.017", "H -1.983 1.447 1.041", "H -0.005 -0.477 -2.971", "H -0.251 -0.728 -1.444", "H 2.946 -1.749 -1.701", "H 1.758 -0.693 -1.622", "H -1.057 2.692 -2.267", "H -0.293 1.428 -1.742"], "intermediate 1": ["O -2.513 -1.640 0.436", "Ge -0.935 -1.435 1.249", "O 0.579 -1.659 0.280", "O -0.777 -0.715 2.875", "O -1.017 0.443 0.597", "F -0.871 -3.170 1.862", "O -1.363 0.645 -2.080", "O 2.550 1.460 -1.095", "O 1.047 -0.412 -1.902", "O 1.094 1.946 1.192", "H -2.825 -2.554 0.537", "H 0.904 -2.572 0.340", "H -0.681 -1.414 3.542", "H -0.225 1.013 0.824", "H -1.470 1.530 -2.467", "H 1.676 0.372 -1.628", "H -2.073 0.102 -2.461", "H 1.543 1.615 1.988", "H 2.569 2.237 -1.676", "H 2.090 1.751 -0.270", "H 0.155 -0.005 -2.121", "H 0.882 -0.955 -1.047", "H 0.858 2.865 1.399", "H -1.200 0.551 -0.375"], "saddle 2": ["O -0.682 -2.013 -0.520", "Ge -0.722 -1.729 1.235", "O -2.281 -1.640 2.052", "O 0.445 -0.529 1.748", "O -2.064 0.525 0.388", "F -0.154 -3.279 1.890", "O -0.470 -0.061 -2.398", "O 1.208 1.416 -1.227", "O 2.657 -0.296 0.129", "O -0.206 2.632 0.598", "H -1.046 -2.879 -0.772", "H -2.720 -0.825 1.741", "H 1.255 -0.508 1.181", "H -2.235 0.447 -0.562", "H -0.581 -0.822 -1.776", "H 2.925 -1.089 -0.364", "H -0.126 -0.438 -3.223", "H -0.476 3.542 0.391", "H 0.522 0.820 -1.745", "H 0.691 1.928 -0.521", "H 1.827 0.784 -0.738", "H 3.466 0.038 0.550", "H 0.229 2.680 1.465", "H -1.465 1.297 0.477"], "the products' complex": ["O 1.132 2.004 -0.189", "Ge -0.592 1.924 0.093", "O -0.889 1.768 1.832", "O -1.508 0.717 -0.805", "O 0.833 -1.679 1.015", "F -1.203 3.510 -0.368", "O 1.833 -0.473 -1.064", "O 0.974 0.022 2.918", "O -0.161 -0.292 -2.919", "O -1.674 -1.695 0.531", "H 1.499 1.133 -0.492", "H -1.824 1.624 2.059", "H -1.047 0.408 -1.633", "H -0.176 -1.753 0.810", "H 2.711 -0.721 -1.395", "H 0.710 -0.348 3.775", "H 1.265 -1.250 0.203", "H 1.211 -0.515 -1.832", "H 0.272 0.671 2.678", "H 0.920 -1.017 1.803", "H 0.000 0.295 -3.675", "H -0.560 -1.093 -3.296", "H -1.974 -2.392 -0.074", "H -1.751 -0.850 0.026"], "saddle 3": ["O 1.644 -1.945 0.251", "Ge -0.033 -1.642 -0.367", "O 0.481 -0.510 -1.630", "O -0.794 -0.956 1.105", "O -0.558 -3.276 -0.814", "F -2.177 -1.124 -1.273", "O -2.568 1.188 -1.109", "O -0.790 1.760 0.762", "O 3.096 0.102 0.677", "O 1.808 2.132 0.050", "H 1.675 -2.559 1.002", "H -0.265 -0.215 -2.175", "H -1.758 -1.082 1.093", "H 2.532 0.981 0.434", "H -2.410 0.007 -1.194", "H -1.945 1.518 -0.390", "H -1.461 -3.260 -1.173", "H -3.474 1.382 -0.815", "H -0.750 0.824 1.078", "H -1.088 2.290 1.519", "H 2.508 -0.737 0.525", "H 3.318 0.137 1.625", "H 0.855 2.061 0.323", "H 2.155 2.923 0.493"], "intermediate 2": ["O 1.174 2.068 -1.028", "Ge 1.810 0.505 -0.418", "O 0.158 -0.287 -1.263", "O 1.173 -0.079 1.170", "O 2.690 -0.640 -1.460", "F 3.313 1.241 0.319", "O -1.375 2.550 -0.056", "O -1.318 0.561 1.556", "O -2.619 -1.392 0.546", "O -0.479 -2.746 -0.607", "H 1.787 2.790 -0.809", "H -0.024 -1.252 -1.036", "H 1.772 0.165 1.896", "H 3.646 -0.570 -1.302", "H -0.664 0.195 -1.070", "H -1.407 1.379 0.934", "H -0.465 2.504 -0.436", "H -1.433 3.410 0.388", "H -0.345 0.282 1.486", "H -1.875 -0.215 1.165", "H -3.096 -1.922 1.205", "H -1.935 -1.991 0.166", "H -0.624 -3.364 -1.342", "H 0.137 -3.194 -0.006"], "intermediate 3": ["O 2.846 -0.596 -1.758", "Ge 1.636 -0.702 -0.465", "O 1.813 -0.157 1.228", "O -0.091 -1.143 -0.972", "O 1.276 1.220 -0.875", "F 1.960 -2.449 -0.075", "O -1.600 0.616 -2.004", "O -0.908 2.138 0.173", "O -1.459 -1.949 0.966", "O -0.752 0.366 2.216", "H 3.271 -1.458 -1.898", "H 2.127 -0.893 1.781", "H -0.678 -1.545 -0.190", "H -0.834 0.571 3.160", "H 1.244 1.427 -1.825", "H -2.403 -2.017 0.752", "H -1.604 1.285 -1.282", "H -2.512 0.291 -2.072", "H -0.965 3.077 0.408", "H -0.983 1.621 1.015", "H -1.366 -1.152 1.548", "H -0.682 -0.420 -1.432", "H 0.453 1.641 -0.447", "H 0.208 0.229 2.044"], "intermediate 4": ["O 1.024 -1.357 -0.283", "Ge 1.365 -0.582 1.344", "O 1.246 -1.567 2.842", "O 1.850 1.158 1.343", "O -0.428 -0.056 1.501", "F 3.154 -1.083 1.125", "O -1.449 1.493 -0.145", "O -1.129 -2.107 -1.189", "O -2.163 0.026 -2.272", "O 0.706 2.824 -0.486", "H 1.794 -1.827 -0.644", "H 2.089 -2.015 3.013", "H 2.817 1.225 1.287", "H -1.010 -0.797 1.729", "H -3.119 0.001 -2.450", "H -0.653 2.103 -0.368", "H -1.048 0.787 0.550", "H -1.714 1.000 -0.972", "H -0.186 -1.782 -0.764", "H -1.708 -2.408 -0.465", "H -1.576 -1.309 -1.629", "H -1.744 0.257 -3.118", "H 1.201 2.289 0.187", "H 0.678 3.727 -0.134"], "saddle 4": ["O 2.847 -0.588 -1.752", "Ge 1.622 -0.722 -0.471", "O 1.819 -0.161 1.220", "O -0.081 -1.180 -0.946", "O 1.260 1.219 -0.878", "F 1.999 -2.458 -0.065", "O -1.607 0.622 -2.048", "O -0.942 2.117 0.186", "O -1.453 -1.846 0.928", "O -0.723 0.323 2.229", "H 3.289 -1.443 -1.888", "H 2.159 -0.886 1.770", "H -0.776 -1.558 -0.040", "H -0.808 0.468 3.185", "H 1.215 1.422 -1.828", "H -2.392 -1.862 0.679", "H -1.620 1.267 -1.307", "H -2.518 0.301 -2.133", "H -1.006 3.056 0.421", "H -1.004 1.605 1.029", "H -1.322 -1.060 1.541", "H -0.634 -0.474 -1.427", "H 0.436 1.629 -0.450", "H 0.240 0.208 2.044"], "saddle 5": ["O 1.019 -1.254 -0.349", "Ge 1.369 -0.600 1.315", "O 1.174 -1.587 2.798", "O 1.853 1.136 1.416", "O -0.484 -0.152 1.400", "F 3.139 -1.131 1.122", "O -1.414 1.440 -0.161", "O -1.112 -2.127 -1.251", "O -2.299 -0.065 -2.263", "O 0.825 2.726 -0.577", "H 1.804 -1.655 -0.756", "H 2.024 -1.987 3.045", "H 2.821 1.209 1.427", "H -0.769 0.089 2.295", "H -3.267 -0.128 -2.340", "H -0.623 2.009 -0.423", "H -0.973 0.653 0.597", "H -1.731 0.964 -0.969", "H -0.202 -1.758 -0.835", "H -1.657 -2.485 -0.527", "H -1.619 -1.344 -1.666", "H -1.979 0.161 -3.153", "H 1.277 2.231 0.151", "H 0.823 3.655 -0.297"]}, "run_times": ["search by a learned potential (OrbMol-v2) plus a model of solvation (24 atoms): 496 s on 32 vCPUs (Intel Xeon).", "convergence of saddles, with the descents to their ends, by B3LYP-D4 in C-PCM water, in PySCF, 7 runs (24 atoms): 355 to 1,068 s each on 8 vCPUs (AMD EPYC, Intel Xeon).", "relaxation of the lowest candidates by B3LYP-D4 in C-PCM water, in PySCF, 10 runs (24 atoms): 31 to 557 s each on 8 vCPUs (Intel Xeon).", "vibrations by B3LYP-D4 in C-PCM water, in PySCF, 11 runs (24 atoms): 546 to 833 s each on 16 vCPUs (AMD EPYC, Intel Xeon).", "def2-TZVPD single points in PySCF, in four functionals in SMD water, and in ωB97M-V also in C-PCM and a vacuum, 19 runs (2 to 24 atoms): 11 to 807 s each on 4 vCPUs (AMD EPYC, Intel Xeon).", "search by a learned potential (OrbMol-v2) plus a model of solvation, 4 runs (2 to 9 atoms): 10 to 198 s each on 4 vCPUs (AMD EPYC, Intel Xeon).", "relaxation of the lowest candidates by B3LYP-D4 in C-PCM water, in PySCF, 9 runs (2 to 15 atoms): 12 to 165 s each on 4 vCPUs (AMD EPYC, Intel Xeon).", "vibrations by B3LYP-D4 in C-PCM water, in PySCF, 5 runs (2 to 15 atoms): 7 to 311 s each on 4 vCPUs (AMD EPYC).", "search by a learned potential (OrbMol-v2) plus a model of solvation, 2 runs (15 atoms): 225 to 392 s each on 16 vCPUs (AMD EPYC, Intel Xeon).", "ωB97M-V/def2-QZVPPD single point in SMD water, in PySCF, 11 runs (24 atoms): 178 to 233 s each on 16 vCPUs (AMD EPYC, Intel Xeon).", "ωB97M-V/def2-QZVPPD single point in SMD water, in PySCF, 2 runs (9 to 15 atoms): 47 to 108 s each on 4 vCPUs (AMD EPYC)."]}